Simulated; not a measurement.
{"formula": "Ba4Ag3Ge20", "space_group": "Pm-3n", "property": "sound speeds, the Debye temperature, and rough estimates of the thermal conductivity", "method": {"name": "Christoffel's equation for sound, starting from the crystal as relaxed in LAK", "program": "VASP 6.6.1", "in_general": "The elastic constants, from strained cells in the ground state's own method, give the speeds and the Debye temperature. Cahill's model gives the conductivity of a glass, and Slack's formula a rough one for the crystal, with no scattering calculated and the anharmonicity guessed from Poisson's ratio. In our test on 51 measured crystals, with r²SCAN's elastic constants, Slack's was typically off by a factor of 2.6, either way. The ground state's own program gives the stresses. Our own scripts fit the elastic constants to them, and apply the published formulas."}, "structure": {"cell": {"a": 11.117}, "sites": [["Ba", "2a", 0, 0, 0], ["Ba", "6c", 0.25, 0, 0.5], ["Ag", "6d", 0.25, 0.5, 0], ["Ge", "16i", 0.1832, 0.1832, 0.1832], ["Ge", "24k", 0, 0.1141, 0.3051]], "relaxed_in": "LAK", "starting_structure": "a calculated one from the Materials Project"}, "values": {"longitudinal_sound_speed_of_a_polycrystal_in_km/s": null, "shear_sound_speed_of_a_polycrystal_in_km/s": null, "Debye_mean_of_the_sound_speeds_in_km/s": null, "highest_sound_speed_in_any_direction_in_km/s": null, "lowest_sound_speed_in_any_direction_in_km/s": null, "acoustic_impedance_of_a_polycrystal_in_MRayl": null, "Debye_temperature_from_the_elastic_constants_in_K": null, "least_lattice_thermal_conductivity_at_300_K_by_Cahill's_model_in_W/(m_K)": null, "lattice_thermal_conductivity_at_300_K_by_Slack's_formula_in_W/(m_K)": null}, "notes_on_the_results": {"notes": ["Sound, from the elastic constants by VASP's LAK: not settled, since a strained cell's calculation failed."]}, "run_times": {"this_calculation": ["The learned potential PET-OMat, finite-difference Hessian to precondition DFT's relaxation (54 atoms): 12 s on 4 vCPUs (Intel Xeon).", "VASP, LAK relaxation in a fixed cell for the elastic constants, unfinished (54 atoms, 6×6×6 k-mesh): 5.0 h on 32 vCPUs (AMD EPYC).", "Together these used 160 vCPU-hours."]}}